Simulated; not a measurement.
{"formula": "SbI3Cl8", "space_group": "P-1", "property": "effective masses", "method": {"name": "r²SCAN+rVV10 without spin–orbit coupling or phonons, as the bare bands' conductivity masses, averaged over each edge's carriers at 300 K", "program": "The DFT code and BoltzTraP2 26.3.1", "known_error": "We have no test on bands as narrow as its holes', whose masses depend strongly on the functional, and whose real carriers often hop as small polarons, while in our tests the electrons' masses of 12 semiconductors were 8% off HSE06's."}, "notes": ["A carrier's mass is the harmonic mean over directions.", "The distance to the next band is the least at one k-point, among the states within 0.1 eV of the edge.", "Spin–orbit coupling on its heavy atoms can change the masses markedly.", "Coordinates of k are in the reciprocal axes of the conventional cell.", "The remaining notes are on the crystal's structure and ground state.", "The gap of a halide in r²SCAN+rVV10 is typically 25 to 35% too narrow, by our tests."], "structure": {"cell": {"a": 7.024, "b": 7.021, "c": 7.689, "alpha": 88.47, "beta": 82.91, "gamma": 82.08}, "sites": [["Sb", "1a", 0, 0, 0], ["I", "1g", 0, 0.5, 0.5], ["I", "2i", 0.3428, 0.2669, 0.3263], ["Cl", "2i", 0.114, 0.9662, 0.6997], ["Cl", "2i", 0.1711, 0.2819, 0.0099], ["Cl", "2i", 0.2789, 0.7927, 0.0698], ["Cl", "2i", 0.5011, 0.2548, 0.5814]], "relaxed_in": "r²SCAN+rVV10", "starting_structure": "a measured one from the Crystallography Open Database"}, "values": {"electron_mass_mₑ": 2.9, "electron_masses_by_direction_mₑ": {"at 21° from [10−1]": 2.1, "at 19° from [101]": 2.8, "at 10° from b": 4.8}, "electron_density_of_states_mass_mₑ": 3.7, "effective_density_of_conduction_states_at_300_K_per_cm3": 1.8e+20, "conduction_bottom_at": "near k = (0.1, 0.04, 0.14)", "distance_to_the_next_conduction_band_eV": 0.54, "hole_mass_mₑ": 3.4, "hole_masses_by_direction_mₑ": {"at 13° from [1−10]": 1.7, "at 21° from [111]": 4.7, "at 15° from [11−1]": 10}, "hole_density_of_states_mass_mₑ": 5.3, "effective_density_of_valence_states_at_300_K_per_cm3": 3.1e+20, "valence_top_at": "zone-boundary point k = (0.5, 0, 0)", "distance_to_the_next_valence_band_eV": 0.26}, "ground_state": {"method": "r²SCAN+rVV10", "program": "dft", "energy_above_hull_meV_per_atom": 0, "magnetic_order": "none"}, "run_times": {"this_property": ["r²SCAN+rVV10 single point with band energies, 5 runs (12 atoms, 30 k-points): from 11 s (bands at 82 k-points) to 21 s (bands at 320 k-points) on 16 vCPUs (AMD EPYC), summing to 78 s.", "r²SCAN+rVV10 single point with band energies (12 atoms, 30 k-points, bands at 2 k-points): 12 s on 4 vCPUs (AMD EPYC).", "BoltzTraP2, band interpolation and Boltzmann transport (12 atoms, 3 bands, 549 irreducible k-points): 6 s on 4 vCPUs (AMD EPYC).", "Together these used 22 vCPU-minutes."]}}